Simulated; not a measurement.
{"formula": "Sc8AsP3Te4", "space_group": "R-3m", "property": "optical response and colour of a metal", "method": {"name": "r²SCAN", "program": "dft", "known_error": "In our tests on 21 metals, its reflectance near 633 nm missed the measured one by 4 percentage points in the median, but by 19 to 28 in copper, TiN and AuAl₂, and in an earlier test by 38 in VN."}, "notes": ["The spectrum is that of independent particles, without local fields or spin–orbit coupling. The free electrons' damping isn't calculated, but taken as 0.1 eV. The transitions between bands are smeared by 0.1 eV, and their lifetimes, which would smooth peaks and dips, are left out.", "A reflectance is a flat surface's at normal incidence, and the colour is that of its mirror reflection in daylight. They and ε are means over polarisations. The film is free-standing and has that mean ε, and the sunlight is AM1.5G. The sphere is far smaller than the wavelength, and a value for a range is a mean over photon energy. The dip is the lowest clear local minimum from 390 to 750 nm, and its place is only rough.", "The lowest plasmon is taken as the first energy at which ε₁ rises through zero with an ε₂ under 2, or under 5 if that zero is sharp. The strongest peak of energy loss can lie far higher. Over 8 eV ε₁ often grazes zero, so the plasmon can be many eV wide, and another zero could have counted. Its energy hasn't been tested against measurement."], "values": {"unscreened_plasma_energy_of_free_electrons_eV": 3.5, "least_unscreened_plasma_energy_over_polarisations_eV": 2.14, "polarisation_of_plasmon_and_onset": "across c", "lowest_plasmon_eV": 17.18, "interband_onset_eV": null, "reflectance_percent": {"450 nm": 32, "550 nm": 33, "633 nm": 35, "650 nm": 35}, "permittivity_at_633_nm": {"ε1": 6.4, "ε2": 9.7}, "dip_in_reflectance": {"wavelength_nm": 480, "reflectance_percent": 31}, "interband_ε2": {"0.5 eV": 5.6, "0.75 eV": 3.5, "1 eV": 2.3, "1.25 eV": 4.0, "1.5 eV": 7.3, "2 eV": 9.3, "3 eV": 9.0, "5 eV": 9.0}, "colour_CIELAB": {"L*": 64, "a*": 2, "b*": 1, "C*": 2}, "sunlight_absorbed_by_an_opaque_piece_percent": 61, "daylight_through_a_10_nm_film_percent": 44, "width_of_hyperbolic_range_eV": 0.39, "absorption_of_a_small_sphere_in_water_um2_per_um3": {"400 to 700 nm": 12, "700 to 1350 nm": 9.4}, "mean_interband_ε2_from_800_to_2500_nm": 4.1}, "structure": {"cell": {"a": 7.846, "c": 19.959}, "sites": [["Sc", "6c", 0, 0, 0.2647], ["Sc", "18h", 0.1636, 0.8364, 0.5972], ["As", "3a", 0, 0, 0], ["P", "9e", 0.5, 0, 0], ["Te", "3b", 0, 0, 0.5], ["Te", "9d", 0.5, 0, 0.5]], "relaxed_in": "r²SCAN", "starting_structure": "a calculated one from the Alexandria database"}, "ground_state": {"method": "r²SCAN", "program": "dft", "energy_above_hull_meV_per_atom": 38, "magnetic_order": "none"}, "notes_on_the_results": {"notes": ["The free electrons' plasma energy is 3.50 eV (4.0 across c and 2.1 along c). The plasmon is given for light polarised across c, where the crystal conducts best. That polarisation's ε₁ first rises through zero at 1.16 eV, but with an ε₂ of 4.6 that is too damped to count as a plasmon. With such a loss a zero counts only if its width is under a fifth of its energy, and this one's width is 0.35 eV. The lowest zero that is sharp, or has little loss, is the plasmon at 17.18 eV.", "Up to 8 eV, the mean ε₂ of the transitions between bands has local peaks of 11 at 1.8 eV and 12 at 4.0 eV. For light polarised across c, the ε₂ of the transitions between bands is already over 1 at 0.3 eV, the lowest energy that is looked at, so no onset is given. A clear window, in which it stays under 1 just above the plasmon, is looked for only where the plasmon lies under 5 eV.", "At 633 nm, by axis, ε is 5.6 + 7.4i across c and 8.0 + 14i along c. Depending on the polarisation, it reflects 31% across c and 43% along c, a contrast of 12 points.", "Between 0.5 and 5 eV, a small sphere of it in water absorbs with its most prominent peak at 1.05 eV, where its cross-section for each volume is 18 μm² per μm³ and ε is −3.5 + 4.3i for the polarisation that absorbs most. By 5 eV that cross-section has risen further, to 51. The sphere's plasmon needs ε₁ near −3.5 and a small ε₂.", "From 0.63 eV to 1.02 eV the crystal is hyperbolic: ε₁ is negative for one polarisation and positive for another, and in both larger in size than ε₂. The loss matters least at 0.71 eV, where ε is −24 + 9.6i across c and 5.9 + 2.2i along c. Its lower end is set by the positive ε₁, and just beyond it ε is 2.5 + 3.0i along c. Its upper end is set by the negative ε₁, and just beyond it ε is −4.3 + 4.3i across c."]}, "run_times": {"this_property": ["r²SCAN single point with independent-particle optics (16 atoms, 6×6×6 k-mesh, 232 bands, k·p interpolation between the k-points): 3.3 min on 4 vCPUs (AMD EPYC)."]}}